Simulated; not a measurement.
{"formula": "Li8Mn2Fe2O11", "space_group": "P1", "property": "magnetic ground state among collinear orders", "method": {"name": "r²SCAN+U (U = 1.7 eV on Mn and 2.5 eV on Fe)", "program": "dft", "known_error": "On oxides and halides with a U in our tests, it told rightly whether a magnet has a net moment or is an antiferromagnet in 158 of 184, missed measured ordered moments by 0.3 μB on average, and gave an order to 10 of 11 that really have none. Its competing phases and elements may have used any of our builds. Put on one zero, their energies agreed within 0.13 meV per atom in nine of ten, but about one magnetic run in fifty ended in another state."}, "notes": ["The moments are spins alone, and a site's is that within a sphere whose radius is about 0.4 of its atom's shortest bond.", "A label such as Mn1 counts that element's sites, in the structure's order.", "In our tests on oxides, the gap in r²SCAN with a U missed measured ones by 0.5 eV on average, and was about as often too wide as too narrow."], "caution": "Some of these results are doubtful; see the notes after them.", "structure": {"cell": {"a": 5.087, "b": 5.073, "c": 8.55, "alpha": 86.02, "beta": 75.13, "gamma": 80.07}, "sites": [["Li", "1a", 0, 0, 0], ["Li", "1a", 0.0563, 0.2948, 0.4141], ["Li", "1a", 0.1419, 0.4902, 0.8413], ["Li", "1a", 0.2933, 0.0077, 0.7033], ["Li", "1a", 0.4392, 0.414, 0.527], ["Li", "1a", 0.575, 0.7397, 0.9253], ["Li", "1a", 0.7205, 0.0192, 0.3288], ["Li", "1a", 0.8181, 0.5263, 0.1787], ["Mn", "1a", 0.2544, 0.7493, 0.2381], ["Mn", "1a", 0.7267, 0.2347, 0.7573], ["Fe", "1a", 0.4226, 0.2438, 0.0924], ["Fe", "1a", 0.8454, 0.7272, 0.6038], ["O", "1a", 0.077, 0.1028, 0.2188], ["O", "1a", 0.0604, 0.3613, 0.6373], ["O", "1a", 0.2029, 0.6224, 0.0609], ["O", "1a", 0.3919, 0.1294, 0.8817], ["O", "1a", 0.4478, 0.4182, 0.2954], ["O", "1a", 0.525, 0.5807, 0.7091], ["O", "1a", 0.5865, 0.8786, 0.1544], ["O", "1a", 0.672, 0.0976, 0.5643], ["O", "1a", 0.7713, 0.3524, 0.954], ["O", "1a", 0.9281, 0.6639, 0.3759], ["O", "1a", 0.9349, 0.8872, 0.7817]], "relaxed_in": "r²SCAN+U (U = 1.7 eV on Mn and 2.5 eV on Fe)", "starting_structure": "a calculated one from the Open Quantum Materials Database"}, "values": {"magnetic_order": "antiferromagnetic", "kind_of_order_is_decided_in_this_method": true, "net_moment_μB_per_formula_unit": 0.0, "site_moments_μB": {"Mn1": [2.52, -2.52], "Mn2": [2.65, -2.65], "Fe1": [3.95, -3.95], "Fe2": [3.79, -3.79], "O1": [0.09, -0.09], "O2": [0.11, -0.11], "O3": [0.09, -0.09], "O4": [0.14, -0.14], "O5": [0.08, -0.08], "O6": [0.19, -0.19], "O7": [0.1, -0.1], "O8": [0.13, -0.13], "O9": [0.12, -0.12], "O10": [0.12, -0.12], "O11": [0.15, -0.15]}, "list_of_orders": [{"order": "the ground state's order (spins opposed in all of the Fe1–Mn1 pairs at 2.83 Å, all of the Fe1–Mn2 pairs at 2.89 Å, none of the Fe2–Mn1 pairs at 3.29 Å and all at 4.83 Å)", "energy_meV_per_magnetic_atom": -19.9}, {"order": "spins opposed in all of the Fe1–Mn1 pairs at 2.83 Å, all of the Fe1–Mn2 pairs at 2.89 Å, none of the Fe2–Mn1 pairs at 3.29 Å and none at 4.83 Å", "energy_meV_per_magnetic_atom": -19.3}, {"order": "spins opposed in all of the Fe1–Mn1 pairs at 2.83 Å, all of the Fe1–Mn2 pairs at 2.89 Å, all of the Fe2–Mn1 pairs at 3.29 Å and none at 4.83 Å", "energy_meV_per_magnetic_atom": -17.9}, {"order": "Fe opposed to Mn (spins opposed in all of the Fe1–Mn1 pairs at 2.83 Å, all of the Fe1–Mn2 pairs at 2.89 Å, all of the Fe2–Mn1 pairs at 3.29 Å and all at 4.83 Å)", "energy_meV_per_magnetic_atom": -16.8}, {"order": "parallel spins", "energy_meV_per_magnetic_atom": 0}]}, "ground_state": {"method": "r²SCAN+U", "program": "dft", "energy_above_hull_meV_per_atom": 63}, "notes_on_the_results": {"notes": ["By their coarse meshes of k-points, the list's energies can be several meV off.", "Spins are opposed in all of the Fe2–Mn2 pairs at 2.83 Å and in all of the Fe1–Mn1 pairs at 2.83 Å.", "This is the lowest state found from 38 collinear starts. The list's distances and energies, per Mn or Fe atom, are from rougher runs with fewer k-points, on the structure relaxed from parallel spins. With the two compared states relaxed and with the full k-points, this state lies 20 meV per Mn or Fe atom below parallel spins. The list leaves out further states, from −15.9 up."]}}